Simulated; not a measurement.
{"formula": "Sc4Ga5Al", "space_group": "P4/m", "property": "electric field gradients and quadrupole couplings", "method": {"name": "r²SCAN", "program": "dft", "known_error": "In our tests on 74 crystals, 83 quadrupole couplings of various elements lay typically 10% from the measured ones, and within 25% four times in five, though small ones can be far off."}, "notes": ["The gradients are for atoms at rest. Vzz is the tensor's principal value of largest size. A coupling is the size of eQVzz/h, for the isotope's tabulated quadrupole moment Q (Stone, IAEA, INDC(NDS)-0833, 2021). A site's number counts its element's sites in the structure's order."], "caution": "Some of these results are doubtful; see the notes after them.", "structure": {"cell": {"a": 6.68, "c": 4.151}, "sites": [["Sc", "4j", 0.1709, 0.3288, 0], ["Ga", "1b", 0, 0, 0.5], ["Ga", "4k", 0.1317, 0.6312, 0.5], ["Al", "1d", 0.5, 0.5, 0.5]], "relaxed_in": "r²SCAN", "starting_structure": "a guess, made by putting other elements into another crystal's structure, and relaxing or resizing it with learned potentials"}, "values": {"sites": {"Sc": {"Vzz_1e21_V_per_m2": -2.8, "asymmetry": 0.63, "isotope": "45Sc", "quadrupole_coupling_size_MHz": 14.9, "highest_NQR_line_MHz": 3.06}, "Ga1": {"Vzz_1e21_V_per_m2": -1.04, "asymmetry": 0.0, "isotope": "69Ga", "quadrupole_coupling_size_MHz": 4.29, "highest_NQR_line_MHz": 2.14}, "Ga2": {"Vzz_1e21_V_per_m2": -7.43, "asymmetry": 0.74, "isotope": "69Ga", "quadrupole_coupling_size_MHz": 30.7, "highest_NQR_line_MHz": 16.7}, "Al": {"Vzz_1e21_V_per_m2": 0.05, "asymmetry": 0.0, "Vzz_axis": "along c", "isotope": "27Al", "quadrupole_coupling_size_MHz": 0.181, "highest_NQR_line_MHz": 0.054}}}, "ground_state": {"method": "r²SCAN", "program": "dft", "energy_above_hull_meV_per_atom": 2, "magnetic_order": "none"}, "notes_on_the_results": {"notes": ["At Al, a coarser mesh of k-points changes the gradient by 43%.", "By Löwdin's projections, Al's p orbital along the axis of Vzz holds 0.91 electrons, and the two across it 0.73 each on average. These counts move charge from anions to cations, so they compare only between sites with like neighbours, and to about 0.03 electron. In our tests an imbalance of under 0.2 electron followed the gradient poorly.", "At Sc, Ga1 and Ga2, a coarser mesh of k-points may change the gradient by up to a quarter, or by 0.04 × 10²¹ V/m² where it is small."]}, "run_times": {"this_property": ["r²SCAN single point with electric field gradients, 2 runs (10 atoms): 12 s (980 k-points) and 21 s (2,016 k-points) on 16 vCPUs (AMD EPYC).", "r²SCAN single point (10 atoms, 504 k-points): 28 s on 4 vCPUs (AMD EPYC).", "Together these used 11 vCPU-minutes."]}}